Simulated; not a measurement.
{"formula": "ZrO2", "space_group": "P2_1/c", "property": "point defect", "of": {"defect": "Hf on Zr's site"}, "method": {"name": "r²SCAN supercell at one k-point, searched from several starting structures in PBEsol, relaxed in VASP, given its energies by single points in our DFT code, corrected for its size, and set against HSE06's band edges", "program": "VASP 6.6.1 for the supercells' structures, with our DFT code for their energies, our DFT code for the band edges and the permittivity, and pydefect 0.10.1 for the correction", "known_error": "Twenty-nine levels of Ti to Cu, nearly all in tetrahedral semiconductors, were 0.2 eV from measured ones on average, but both in gaps of over 3.5 eV were 0.8 too high; formation energies were 0.5 eV off for Schottky and Frenkel pairs, nearly all in halides, and a like calculation of neutral oxygen vacancies was 0.8 eV off; those tests had no 4d or 5d guest. All those tests but the oxygen vacancies' had VASP's energies for the supercells, and not our DFT code's. The cells weren't relaxed again in our DFT code, which would usually change the energies only slightly."}, "notes": ["Charges from +2 to −2 were calculated, in a supercell of 72 atoms whose images lie 9.6 Å apart. There, at one mean-value k-point, away from Γ, VASP relaxed 16 defect structures with PBEsol, and then, with r²SCAN, the best at each charge that the defect held. A relaxation stops, often at its first step in the second functional, once it is predicted to gain under 4 meV more in the first or 8 meV in the second, and that gain is counted. One that runs out of steps may have up to 50 meV left. The size correction (after Kumagai and Oba) uses a static permittivity of 17 to 23 by axis.", "Where Hf has a partly filled d or f shell, its levels are less sure, since r²SCAN misplaces such a shell.", "O₂ is taken as no richer than at 1000 K and 1 bar, and all else is at 0 K.", "An electron that might trap itself beside it wasn't sought. This Hf has no valence electron left to give once the defect's charge is 0, so at +2 the further holes are on the host's atoms. Only the nearest neighbours are listed, so longer bonds may be left out. HSE06 often makes so wide a gap too narrow, by a few tenths of an eV or, in the widest, by over 2 eV, so levels may lie further from one edge or both than is given, and one just inside the true gap may be missed. The edges' error also passes into the formation energies of charged states, and of those with a shallow or localised carrier.", "Spin–orbit coupling is left out, though it is strong in the 5d shell of Hf, so any level or spin that involves that shell is less sure.", "The remaining notes are on the crystal's structure and ground state.", "The gap in r²SCAN is typically 20 to 30% too narrow, by our tests."], "caution": "Some of these results are doubtful; see the notes after them.", "structure": {"cell": {"a": 5.154, "b": 5.226, "c": 5.331, "beta": 99.41}, "sites": [["Zr", "4e", 0.2239, 0.0421, 0.2903], ["O", "4e", 0.0503, 0.7573, 0.0222], ["O", "4e", 0.4311, 0.1671, 0.6554]], "relaxed_in": "r²SCAN", "starting_structure": "a calculated one from the Open Quantum Materials Database"}, "values": {"host_band_gap_eV": 5.21, "stable_charges": [0], "further_charges_may_be_stable": true, "transition_levels": [], "formation_energy_with_fermi_level_at_valence_band_top_eV": {"0": 0.01}, "formation_energy_with_fermi_level_in_mid_gap_eV": 0.01, "growth_for_these_energies": {"favours_the_defect": "most", "chemical_potentials_from_elements_at_0_K_eV": {"Hf": -0.57, "Zr": -0.4}, "in_equilibrium_with": ["solid HfO₂ from the Materials Project"]}}, "ground_state": {"method": "r²SCAN", "program": "our DFT code", "energy_above_hull_meV_per_atom": 0, "magnetic_order": "none"}, "notes_on_the_results": {"notes": ["Aligned by the mean electrostatic potential, HSE06's valence-band top lies 0.70 eV below r²SCAN's, and its conduction-band bottom 0.36 eV above r²SCAN's, whose gap is 4.15 eV with the supercell's settings. Unless it is said below, a deep level stays put while those edges move, so its depth changes by that edge's shift.", "The formation energies and levels are from single points in our DFT code with r²SCAN, at the same k-point, on the structures that VASP relaxed: the perfect cell's and the defect's at charges of +2 and 0, and also as the trapped hole distorts it. The elements' energies are our DFT code's too, as the chemical potentials are. The structures, the spins, the orbitals that decide which states count and the relaxation that follows a capture are VASP's. So are r²SCAN's own gap and band edges above, and the energy by which the perfect crystal traps a carrier, which therefore compares only roughly with the energies here.", "At a charge of 0, it has 7 O at 2.04 to 2.25 Å, where Zr had 7 O at 2.05 to 2.27 Å. At a charge of +2, it has 7 O at 2.06 to 2.19 Å, where Zr had 7 O at 2.05 to 2.27 Å, and lies 0.3 Å off the site, and 2 O atoms have moved 0.7 to 0.8 Å off their sites, and two O have formed a bond of 1.51 Å. At a charge of +1 the defect has the localised hole. 62% of its orbital is on one O, with 16% in all on two more O nearby. The first O's bond to Hf, of 2.04 Å, lengthens by 0.10 Å, and its 2 bonds to Zr, of 2.07 to 2.16 Å, lengthen by 0.11 Å.", "The following capture's numbers are only for information, and aren't settled, since the energy of one of its two charges isn't. At a charge of +1 the defect can capture an electron from the conduction-band bottom, which frees 4.78 eV. The atoms then move, by 2.3 amu^½ Å in mass-weighted distance, and give 0.98 eV to phonons, so the emission peaks at 3.80 eV. Of that relaxation, 0.31 eV is the correction for the cell's size, mostly for the ions' polarisation beyond it. The motion and its forces are only those within the cell. By the forces that set off that motion, the phonons' mean energy is 52 meV, and so the Huang–Rhys factor is 19. That makes the band 0.53 eV wide at half its height in the cold, and 0.61 eV at 300 K. The two states' parabolas cross 3.7 eV up, which is the classical barrier to capture without light. Any error in HSE06's gap passes into these energies.", "A hole traps itself beside it by 0.44 eV, and in the perfect crystal by 0.36 eV, both by VASP, so the defect hardly binds it, and the energy and levels at a charge of +1 aren't counted. Whether a charge more positive than 0 is stable isn't known, since that turns on an energy that this method can't give.", "These numbers aren't settled, and are only for information. With the Fermi level at the valence-band top, the formation energy came out at −0.75 eV at a charge of +2 and −0.42 eV at +1. A localised carrier's energy is from an orbital of the distorted cell without it, and moves with its band edge from r²SCAN to HSE06. Counted from the valence-band top, the runs put the level (+2/+1) at 0.33 eV and the level (+1/0) at 0.43 eV.", "The remaining notes are on the crystal's structure and ground state.", "The crystal's relaxation moved far from the starting structure."]}, "run_times": {"this_property": ["Our DFT code, r²SCAN single point (12 atoms, 72 k-points): 22 s on 4 vCPUs (Intel Xeon).", "Our DFT code, HSE06 single point with band energies (12 atoms, 40 k-points, bands at 3 k-points): 31 s on 16 vCPUs (AMD EPYC).", "Our DFT code, r²SCAN single point with band energies (12 atoms, 126 k-points, bands at 4 k-points): 12 s on 4 vCPUs (Intel Xeon).", "Our DFT code, r²SCAN DFPT Γ-point phonons, permittivity and Born charges with their ground state (12 atoms, 72 k-points, further k-points of its own for the field's response): 23 s on 16 vCPUs (AMD EPYC).", "pydefect, finite-size charge corrections, 21 runs: 2 to 5 s each on 4 vCPUs (AMD EPYC), summing to 61 s.", "Our DFT code, r²SCAN single point, 4 runs (72 atoms, 1 k-point): from 24 s to 50 s on 4 vCPUs (Intel Xeon), summing to 2.5 min.", "Our DFT code, r²SCAN single point with band energies (12 atoms, 126 k-points, bands at 16 k-points): 18 s on 4 vCPUs (Intel Xeon).", "Its runs, timed or not, include those on the perfect crystal, and any on an element, but not those behind its hull of competing phases."]}}